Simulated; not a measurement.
{"material": "amorphous La₀.₇Ba₀.₃O₁.₁₆N₀.₁₃ on GaN", "family": "amorphous insulators on GaN and silicon carbide", "design": {"channel": "GaN", "host": "La", "guest": "Ba", "share": 0.3, "nitrogen": 0.1}, "what": "one periodic stack of amorphous La₀.₇Ba₀.₃O₁.₁₆N₀.₁₃ and GaN(0001), with two interfaces", "formula": "Ba12Ga120La28H18N126O54", "method": "Quenched from the melt with the learned potential PET-MAD, and partly relaxed in r²SCAN with the channel's inner planes held. The barriers use this stack's line-up, HSE06 edges for the channel, and dielectric-dependent PBE0 edges for the vibrating glass. The channel is two mirrored halves, whose backs are capped with hydrogen and face each other across a gap.", "check_against_measurements": {"summary": "Barriers for holes were compared with 18 photoemission values from three groups, mostly of simple oxides on GaN. A change of insulator within one group's values was 0.63 eV off, against 1.03 eV for predicting no change, but among the metal oxides alone it was hardly better than predicting no change. Barriers for electrons failed the same check (1.6 eV off, no better than no change), and oxynitrides, the interface's own dipole and the other properties are unchecked.", "properties": {"barrier for holes": {"bar": "missed, with an error in a change of 0.63 eV, where 0.5 was allowed and predicting no change gives 1.03", "least_change_taken_as_resolved": "0.65 eV"}}, "failed": {"barrier for electrons": "an error in a change of 1.63 eV, against a bar of 0.50 and 1.60 for predicting no change"}}, "known_limit": "Against 12 measured cases on GaN and SiC, ten of this method's conduction edges were within about 0.8 eV, as often high as low. MgO's was about 3 eV too low, and that of an oxide of Al and Ti 1.5 eV too high. So a change in the barrier for electrons between insulators was no better than predicting none.", "caveats": ["By our own rule, a cell is partly crystallised if its cations' strongest Bragg peak is over half a perfect crystal's. Glassy ones have 0.15 to 0.4 of it, and some lie between.", "The hybrid's gaps of these glasses can miss those of real films by about 2 eV either way. Silica's is 9.9 eV against a measured 8.9 (Afanas'ev and Stesmans, 2000), and MgO's barriers on GaN are 2.3 eV for holes and 0.1 for electrons, against a measured 1.2 and 2.8 (Supardan and colleagues, 2019)."], "against_photoemission": "This very pair wasn't compared. In the check's La₂O₃ on GaN, the barrier for holes is 0.97 eV below one group's measured value. Nitrogen moves the valence edge, and this design may miss by another amount.", "quench_ps": 13.8, "partly_crystallised": false, "strongest_bragg_peak_of_the_cations": 0.275, "barriers_ev": {"electrons": 0.457, "holes": -0.485}, "r2scan_gap_at_one_k_point_ev": 1.533, "largest_force_left_ev_angstrom": 0.166, "structure_from_learned_potential": {"lattice_angstrom": [[9.567, 5.524, 0.0], [-9.567, 5.524, 0.0], [0.0, 0.0, 49.921]], "sites_fractional": [["Ga", 0.0221, 0.501, 0.5602], ["Ga", 0.1759, 0.8363, 0.563], ["Ga", 0.9988, 0.0118, 0.5634], ["Ga", 0.1634, 0.3521, 0.5572], ["Ga", 0.3133, 0.6441, 0.5598], ["Ga", 0.3326, 0.1676, 0.5629], ["Ga", 0.4973, 0.4963, 0.5623], ["Ga", 0.659, 0.8238, 0.5644], ["Ga", 0.5031, 0.9986, 0.5623], ["Ga", 0.6663, 0.3349, 0.5631], ["Ga", 0.8458, 0.6669, 0.5647], ["Ga", 0.8326, 0.1732, 0.5629], ["N", 0.1675, 0.6744, 0.5464], ["N", 0.3375, 0.004, 0.5497], ["N", 0.1668, 0.1766, 0.5503], ["N", 0.3414, 0.5, 0.5456], ["N", 0.4908, 0.8216, 0.551], ["N", 0.5002, 0.3326, 0.5495], ["N", 0.6728, 0.6632, 0.5516], ["N", 0.8247, 0.9979, 0.5513], ["N", 0.6658, 0.1681, 0.5495], ["N", 0.8439, 0.4996, 0.5513], ["N", 0.0057, 0.8425, 0.552], ["N", 0.9904, 0.3267, 0.5455], ["Ga", 0.1667, 0.6682, 0.5085], ["Ga", 0.334, 0.0004, 0.5104], ["Ga", 0.1671, 0.1675, 0.5103], ["Ga", 0.3354, 0.5005, 0.5079], ["Ga", 0.499, 0.8318, 0.5107], ["Ga", 0.4999, 0.3331, 0.5103], ["Ga", 0.6677, 0.6662, 0.5111], ["Ga", 0.832, 1.0, 0.511], ["Ga", 0.6669, 0.1673, 0.5104], ["Ga", 0.8346, 0.4998, 0.5109], ["Ga", 0.0009, 0.8344, 0.5112], ["Ga", 0.9977, 0.332, 0.5078], ["N", 0.0, 0.5, 0.4972], ["N", 0.1667, 0.8333, 0.4972], ["N", 0.0, 0.0, 0.4972], ["N", 0.1667, 0.3333, 0.4972], ["N", 0.3333, 0.6667, 0.4972], ["N", 0.3333, 0.1667, 0.4972], ["N", 0.5, 0.5, 0.4972], ["N", 0.6667, 0.8333, 0.4972], ["N", 0.5, 0.0, 0.4972], ["N", 0.6667, 0.3333, 0.4972], ["N", 0.8333, 0.6667, 0.4972], ["N", 0.8333, 0.1667, 0.4972], ["Ga", 0.0, 0.5, 0.458], ["Ga", 0.1667, 0.8333, 0.458], ["Ga", 0.0, 0.0, 0.458], ["Ga", 0.1667, 0.3333, 0.458], ["Ga", 0.3333, 0.6667, 0.458], ["Ga", 0.3333, 0.1667, 0.458], ["Ga", 0.5, 0.5, 0.458], ["Ga", 0.6667, 0.8333, 0.458], ["Ga", 0.5, 0.0, 0.458], ["Ga", 0.6667, 0.3333, 0.458], ["Ga", 0.8333, 0.6667, 0.458], ["Ga", 0.8333, 0.1667, 0.458], ["N", 0.1667, 0.6667, 0.4452], ["N", 0.3333, 1.0, 0.4452], ["N", 0.1667, 0.1667, 0.4452], ["N", 0.3333, 0.5, 0.4452], ["N", 0.5, 0.8333, 0.4452], ["N", 0.5, 0.3333, 0.4452], ["N", 0.6667, 0.6667, 0.4452], ["N", 0.8333, 1.0, 0.4452], ["N", 0.6667, 0.1667, 0.4452], ["N", 0.8333, 0.5, 0.4452], ["N", 0.0, 0.8333, 0.4452], ["N", 1.0, 0.3333, 0.4452], ["Ga", 0.1667, 0.6667, 0.406], ["Ga", 0.3333, 1.0, 0.406], ["Ga", 0.1667, 0.1667, 0.406], ["Ga", 0.3333, 0.5, 0.406], ["Ga", 0.5, 0.8333, 0.406], ["Ga", 0.5, 0.3333, 0.406], ["Ga", 0.6667, 0.6667, 0.406], ["Ga", 0.8333, 1.0, 0.406], ["Ga", 0.6667, 0.1667, 0.406], ["Ga", 0.8333, 0.5, 0.406], ["Ga", 0.0, 0.8333, 0.406], ["Ga", 1.0, 0.3333, 0.406], ["N", 0.0, 0.5, 0.3931], ["N", 0.1667, 0.8333, 0.3931], ["N", 0.0, 0.0, 0.3931], ["N", 0.1667, 0.3333, 0.3931], ["N", 0.3333, 0.6667, 0.3931], ["N", 0.3333, 0.1667, 0.3931], ["N", 0.5, 0.5, 0.3931], ["N", 0.6667, 0.8333, 0.3931], ["N", 0.5, 0.0, 0.3931], ["N", 0.6667, 0.3333, 0.3931], ["N", 0.8333, 0.6667, 0.3931], ["N", 0.8333, 0.1667, 0.3931], ["Ga", 0.0, 0.5, 0.3539], ["Ga", 0.1667, 0.8333, 0.3539], ["Ga", 0.0, 0.0, 0.3539], ["Ga", 0.1667, 0.3333, 0.3539], ["Ga", 0.3333, 0.6667, 0.3539], ["Ga", 0.3333, 0.1667, 0.3539], ["Ga", 0.5, 0.5, 0.3539], ["Ga", 0.6667, 0.8333, 0.3539], ["Ga", 0.5, 0.0, 0.3539], ["Ga", 0.6667, 0.3333, 0.3539], ["Ga", 0.8333, 0.6667, 0.3539], ["Ga", 0.8333, 0.1667, 0.3539], ["N", 0.1667, 0.6667, 0.3411], ["N", 0.3333, 1.0, 0.3411], ["N", 0.1667, 0.1667, 0.3411], ["N", 0.3333, 0.5, 0.3411], ["N", 0.5, 0.8333, 0.3411], ["N", 0.5, 0.3333, 0.3411], ["N", 0.6667, 0.6667, 0.3411], ["N", 0.8333, 1.0, 0.3411], ["N", 0.6667, 0.1667, 0.3411], ["N", 0.8333, 0.5, 0.3411], ["N", 0.0, 0.8333, 0.3411], ["N", 1.0, 0.3333, 0.3411], ["H", 0.3333, 1.0, 0.3207], ["H", 0.1667, 0.1667, 0.3207], ["H", 0.3333, 0.5, 0.3207], ["H", 0.5, 0.8333, 0.3207], ["H", 0.6667, 0.6667, 0.3207], ["H", 0.6667, 0.1667, 0.3207], ["H", 0.8333, 0.5, 0.3207], ["H", 0.0, 0.8333, 0.3207], ["H", 1.0, 0.3333, 0.3207], ["Ga", 0.9918, 0.5155, 0.0011], ["Ga", 0.1664, 0.8415, 0.9954], ["Ga", 0.9902, 0.993, 0.9969], ["Ga", 0.1753, 0.339, 0.9973], ["Ga", 0.3274, 0.665, 0.9997], ["Ga", 0.3277, 0.1566, 0.0074], ["Ga", 0.5092, 0.496, 0.0005], ["Ga", 0.6595, 0.8197, 0.9983], ["Ga", 0.5084, 0.9995, 0.9984], ["Ga", 0.6654, 0.3289, 0.0102], ["Ga", 0.8438, 0.6532, 0.9988], ["Ga", 0.8422, 0.1821, 0.9992], ["N", 0.1665, 0.6759, 0.0125], ["N", 0.3396, 0.9965, 0.0129], ["N", 0.1618, 0.1636, 0.0111], ["N", 0.3414, 0.5015, 0.0119], ["N", 0.4986, 0.8293, 0.0122], ["N", 0.495, 0.3249, 0.0148], ["N", 0.6767, 0.663, 0.012], ["N", 0.8276, 0.0014, 0.0104], ["N", 0.6697, 0.1642, 0.0138], ["N", 0.8252, 0.4928, 0.018], ["N", 0.9981, 0.8336, 0.0117], ["N", 0.0106, 0.3479, 0.0115], ["Ga", 0.1674, 0.6689, 0.0515], ["Ga", 0.3336, 0.996, 0.0524], ["Ga", 0.163, 0.1662, 0.0521], ["Ga", 0.334, 0.5006, 0.0514], ["Ga", 0.4999, 0.8322, 0.0514], ["Ga", 0.4988, 0.334, 0.0545], ["Ga", 0.6694, 0.6672, 0.0514], ["Ga", 0.8322, 0.9995, 0.0506], ["Ga", 0.667, 0.1632, 0.0533], ["Ga", 0.8348, 0.5019, 0.0554], ["Ga", 0.0004, 0.8336, 0.0509], ["Ga", 0.0018, 0.336, 0.0513], ["N", 0.0, 0.5, 0.0648], ["N", 0.1667, 0.8333, 0.0648], ["N", 0.0, 0.0, 0.0648], ["N", 0.1667, 0.3333, 0.0648], ["N", 0.3333, 0.6667, 0.0648], ["N", 0.3333, 0.1667, 0.0648], ["N", 0.5, 0.5, 0.0648], ["N", 0.6667, 0.8333, 0.0648], ["N", 0.5, 0.0, 0.0648], ["N", 0.6667, 0.3333, 0.0648], ["N", 0.8333, 0.6667, 0.0648], ["N", 0.8333, 0.1667, 0.0648], ["Ga", 0.0, 0.5, 0.1041], ["Ga", 0.1667, 0.8333, 0.1041], ["Ga", 0.0, 0.0, 0.1041], ["Ga", 0.1667, 0.3333, 0.1041], ["Ga", 0.3333, 0.6667, 0.1041], ["Ga", 0.3333, 0.1667, 0.1041], ["Ga", 0.5, 0.5, 0.1041], ["Ga", 0.6667, 0.8333, 0.1041], ["Ga", 0.5, 0.0, 0.1041], ["Ga", 0.6667, 0.3333, 0.1041], ["Ga", 0.8333, 0.6667, 0.1041], ["Ga", 0.8333, 0.1667, 0.1041], ["N", 0.1667, 0.6667, 0.1169], ["N", 0.3333, 1.0, 0.1169], ["N", 0.1667, 0.1667, 0.1169], ["N", 0.3333, 0.5, 0.1169], ["N", 0.5, 0.8333, 0.1169], ["N", 0.5, 0.3333, 0.1169], ["N", 0.6667, 0.6667, 0.1169], ["N", 0.8333, 1.0, 0.1169], ["N", 0.6667, 0.1667, 0.1169], ["N", 0.8333, 0.5, 0.1169], ["N", 0.0, 0.8333, 0.1169], ["N", 1.0, 0.3333, 0.1169], ["Ga", 0.1667, 0.6667, 0.1561], ["Ga", 0.3333, 1.0, 0.1561], ["Ga", 0.1667, 0.1667, 0.1561], ["Ga", 0.3333, 0.5, 0.1561], ["Ga", 0.5, 0.8333, 0.1561], ["Ga", 0.5, 0.3333, 0.1561], ["Ga", 0.6667, 0.6667, 0.1561], ["Ga", 0.8333, 1.0, 0.1561], ["Ga", 0.6667, 0.1667, 0.1561], ["Ga", 0.8333, 0.5, 0.1561], ["Ga", 0.0, 0.8333, 0.1561], ["Ga", 1.0, 0.3333, 0.1561], ["N", 0.0, 0.5, 0.1689], ["N", 0.1667, 0.8333, 0.1689], ["N", 0.0, 0.0, 0.1689], ["N", 0.1667, 0.3333, 0.1689], ["N", 0.3333, 0.6667, 0.1689], ["N", 0.3333, 0.1667, 0.1689], ["N", 0.5, 0.5, 0.1689], ["N", 0.6667, 0.8333, 0.1689], ["N", 0.5, 0.0, 0.1689], ["N", 0.6667, 0.3333, 0.1689], ["N", 0.8333, 0.6667, 0.1689], ["N", 0.8333, 0.1667, 0.1689], ["Ga", 0.0, 0.5, 0.2081], ["Ga", 0.1667, 0.8333, 0.2081], ["Ga", 0.0, 0.0, 0.2081], ["Ga", 0.1667, 0.3333, 0.2081], ["Ga", 0.3333, 0.6667, 0.2081], ["Ga", 0.3333, 0.1667, 0.2081], ["Ga", 0.5, 0.5, 0.2081], ["Ga", 0.6667, 0.8333, 0.2081], ["Ga", 0.5, 0.0, 0.2081], ["Ga", 0.6667, 0.3333, 0.2081], ["Ga", 0.8333, 0.6667, 0.2081], ["Ga", 0.8333, 0.1667, 0.2081], ["N", 0.1667, 0.6667, 0.2209], ["N", 0.3333, 1.0, 0.2209], ["N", 0.1667, 0.1667, 0.2209], ["N", 0.3333, 0.5, 0.2209], ["N", 0.5, 0.8333, 0.2209], ["N", 0.5, 0.3333, 0.2209], ["N", 0.6667, 0.6667, 0.2209], ["N", 0.8333, 1.0, 0.2209], ["N", 0.6667, 0.1667, 0.2209], ["N", 0.8333, 0.5, 0.2209], ["N", 0.0, 0.8333, 0.2209], ["N", 1.0, 0.3333, 0.2209], ["H", 0.3333, 1.0, 0.2414], ["H", 0.1667, 0.1667, 0.2414], ["H", 0.3333, 0.5, 0.2414], ["H", 0.5, 0.8333, 0.2414], ["H", 0.6667, 0.6667, 0.2414], ["H", 0.6667, 0.1667, 0.2414], ["H", 0.8333, 0.5, 0.2414], ["H", 0.0, 0.8333, 0.2414], ["H", 1.0, 0.3333, 0.2414], ["O", 0.2009, 0.825, 0.5996], ["O", 0.4179, 0.3701, 0.9153], ["Ba", 0.9568, 0.6779, 0.8317], ["La", 0.8844, 0.4278, 0.6185], ["O", 0.1962, 0.3773, 0.8391], ["Ba", 0.7358, 0.6017, 0.748], ["O", 0.5449, 0.0197, 0.9623], ["O", 0.0978, 0.0407, 0.8381], ["O", 0.9188, 0.0376, 0.7319], ["O", 0.6311, 0.7833, 0.9617], ["O", 0.8435, 0.8417, 0.6474], ["La", 0.4905, 0.1396, 0.6256], ["O", 0.1977, 0.3455, 0.9604], ["O", 0.9119, 0.7114, 0.7116], ["La", 0.0702, 0.9042, 0.6222], ["O", 0.057, 0.2206, 0.7824], ["O", 0.3131, 0.1607, 0.6001], ["O", 0.9967, 0.5189, 0.6594], ["O", 0.8632, 0.2191, 0.5997], ["N", 0.1116, 0.6605, 0.9185], ["La", 0.6617, 0.1226, 0.686], ["Ba", 0.5749, 0.5875, 0.809], ["O", 0.5351, 0.4588, 0.9657], ["Ba", 0.1451, 0.7366, 0.7521], ["La", 0.5535, 0.4529, 0.8742], ["O", 0.6125, 0.6642, 0.8552], ["O", 0.2777, 0.0588, 0.7241], ["O", 0.2527, 0.3998, 0.6533], ["Ba", 0.6089, 0.8864, 0.869], ["O", 0.8575, 0.1009, 0.6704], ["La", 0.0531, 0.4476, 0.9442], ["O", 0.9917, 0.484, 0.8519], ["O", 0.3295, 0.7257, 0.7229], ["O", 0.7783, 0.2744, 0.785], ["O", 0.4562, 0.4856, 0.599], ["La", 0.0471, 0.336, 0.6804], ["La", 0.8698, 0.224, 0.7484], ["O", 0.7111, 0.2922, 0.6525], ["O", 0.3869, 0.9289, 0.77], ["La", 0.5919, 0.2379, 0.8175], ["La", 0.563, 0.301, 0.9374], ["O", 0.2263, 0.0349, 0.6546], ["Ba", 0.7995, 0.298, 0.8782], ["Ba", 0.8571, 0.97, 0.804], ["O", 0.0588, 0.3657, 0.9021], ["N", 0.1858, 0.9098, 0.9597], ["La", 0.7956, 0.4824, 0.686], ["La", 0.9763, 0.7382, 0.9356], ["La", 0.3478, 0.8599, 0.9354], ["La", 0.7676, 0.0109, 0.9434], ["La", 0.0115, 0.3808, 0.8136], ["La", 0.1988, 0.1275, 0.9392], ["La", 0.2338, 0.3192, 0.6127], ["La", 0.1515, 0.1658, 0.7422], ["Ba", 0.3616, 0.8134, 0.8146], ["O", 0.4005, 0.0881, 0.9143], ["La", 0.4818, 0.1488, 0.7486], ["N", 0.9285, 0.5822, 0.97], ["Ba", 0.3729, 0.2583, 0.6821], ["N", 0.1664, 0.4932, 0.5868], ["O", 0.6431, 0.0687, 0.7338], ["O", 0.0018, 0.0467, 0.6008], ["O", 0.8917, 0.3498, 0.7111], ["O", 0.8563, 0.228, 0.963], ["O", 0.8013, 0.0521, 0.899], ["O", 0.6431, 0.7408, 0.7209], ["O", 0.1115, 0.0408, 0.9], ["O", 0.5761, 0.8017, 0.7923], ["Ba", 0.2433, 0.8604, 0.686], ["O", 0.8205, 0.7164, 0.7914], ["O", 0.4442, 0.2745, 0.7843], ["O", 0.8752, 0.1526, 0.8407], ["O", 0.297, 0.6461, 0.963], ["O", 0.2146, 0.8007, 0.8573], ["O", 0.8698, 0.6582, 0.6023], ["O", 0.5069, 0.0474, 0.8452], ["O", 0.4085, 0.2538, 0.8473], ["La", 0.2928, 0.029, 0.8701], ["O", 0.1081, 0.6148, 0.7962], ["La", 0.1877, 0.5957, 0.8794], ["La", 0.6668, 0.6162, 0.6245], ["N", 0.4772, 0.9645, 0.66], ["O", 0.971, 0.0011, 0.9599], ["O", 0.6451, 0.8046, 0.6021], ["La", 0.4366, 0.57, 0.94], ["Ba", 0.3769, 0.7615, 0.6195], ["Ba", 0.4129, 0.5854, 0.6937], ["O", 0.4225, 0.7211, 0.9056], ["O", 0.6616, 0.347, 0.6001], ["O", 0.7033, 0.4337, 0.8415], ["N", 0.2048, 0.3308, 0.712], ["La", 0.2445, 0.2331, 0.8148], ["O", 0.7039, 0.4292, 0.9061], ["La", 0.5308, 0.8408, 0.7484], ["O", 0.62, 0.5259, 0.6672], ["La", 0.7935, 0.0125, 0.6246], ["La", 0.0272, 0.1678, 0.8737], ["La", 0.8463, 0.8774, 0.6956], ["O", 0.531, 0.0012, 0.5989], ["O", 0.5967, 0.2987, 0.7113]]}, "structure_after_r2scan": {"lattice_angstrom": [[9.567, 5.524, 0.0], [-9.567, 5.524, 0.0], [0.0, 0.0, 49.921]], "sites_fractional": [["Ga", 0.0212, 0.4995, 0.5618], ["Ga", 0.1764, 0.8372, 0.5632], ["Ga", 0.9996, 0.0114, 0.5627], ["Ga", 0.1637, 0.3514, 0.5573], ["Ga", 0.3132, 0.643, 0.5599], ["Ga", 0.3323, 0.1692, 0.5625], ["Ga", 0.499, 0.4971, 0.5627], ["Ga", 0.6583, 0.8225, 0.5636], ["Ga", 0.5034, 0.9985, 0.5626], ["Ga", 0.6663, 0.3327, 0.5639], ["Ga", 0.8449, 0.6683, 0.5646], ["Ga", 0.8326, 0.1732, 0.5606], ["N", 0.1663, 0.6734, 0.547], ["N", 0.3382, 0.005, 0.5497], ["N", 0.1667, 0.1767, 0.5496], ["N", 0.3426, 0.4994, 0.5457], ["N", 0.4903, 0.8214, 0.5507], ["N", 0.5019, 0.3336, 0.5496], ["N", 0.6725, 0.663, 0.5509], ["N", 0.8247, 0.9968, 0.5505], ["N", 0.6643, 0.1673, 0.5489], ["N", 0.843, 0.4994, 0.5519], ["N", 0.0066, 0.8426, 0.5515], ["N", 0.9925, 0.3294, 0.5451], ["Ga", 0.1662, 0.6679, 0.509], ["Ga", 0.3342, 0.0006, 0.5106], ["Ga", 0.167, 0.1678, 0.5103], ["Ga", 0.3356, 0.5005, 0.5081], ["Ga", 0.4986, 0.8316, 0.5109], ["Ga", 0.5003, 0.3335, 0.5106], ["Ga", 0.6676, 0.6658, 0.5111], ["Ga", 0.8318, 0.9995, 0.5107], ["Ga", 0.6661, 0.1674, 0.5102], ["Ga", 0.835, 0.4996, 0.5115], ["Ga", 0.001, 0.8342, 0.5113], ["Ga", 0.9984, 0.333, 0.5077], ["N", 0.0, 0.5, 0.4972], ["N", 0.1667, 0.8333, 0.4972], ["N", 0.0, 0.0, 0.4972], ["N", 0.1667, 0.3333, 0.4972], ["N", 0.3333, 0.6667, 0.4972], ["N", 0.3333, 0.1667, 0.4972], ["N", 0.5, 0.5, 0.4972], ["N", 0.6667, 0.8333, 0.4972], ["N", 0.5, 0.0, 0.4972], ["N", 0.6667, 0.3333, 0.4972], ["N", 0.8333, 0.6667, 0.4972], ["N", 0.8333, 0.1667, 0.4972], ["Ga", 0.0, 0.5, 0.458], ["Ga", 0.1667, 0.8333, 0.458], ["Ga", 0.0, 0.0, 0.458], ["Ga", 0.1667, 0.3333, 0.458], ["Ga", 0.3333, 0.6667, 0.458], ["Ga", 0.3333, 0.1667, 0.458], ["Ga", 0.5, 0.5, 0.458], ["Ga", 0.6667, 0.8333, 0.458], ["Ga", 0.5, 0.0, 0.458], ["Ga", 0.6667, 0.3333, 0.458], ["Ga", 0.8333, 0.6667, 0.458], ["Ga", 0.8333, 0.1667, 0.458], ["N", 0.1667, 0.6667, 0.4452], ["N", 0.3333, 1.0, 0.4452], ["N", 0.1667, 0.1667, 0.4452], ["N", 0.3333, 0.5, 0.4452], ["N", 0.5, 0.8333, 0.4452], ["N", 0.5, 0.3333, 0.4452], ["N", 0.6667, 0.6667, 0.4452], ["N", 0.8333, 1.0, 0.4452], ["N", 0.6667, 0.1667, 0.4452], ["N", 0.8333, 0.5, 0.4452], ["N", 0.0, 0.8333, 0.4452], ["N", 1.0, 0.3333, 0.4452], ["Ga", 0.1667, 0.6667, 0.406], ["Ga", 0.3333, 1.0, 0.406], ["Ga", 0.1667, 0.1667, 0.406], ["Ga", 0.3333, 0.5, 0.406], ["Ga", 0.5, 0.8333, 0.406], ["Ga", 0.5, 0.3333, 0.406], ["Ga", 0.6667, 0.6667, 0.406], ["Ga", 0.8333, 1.0, 0.406], ["Ga", 0.6667, 0.1667, 0.406], ["Ga", 0.8333, 0.5, 0.406], ["Ga", 0.0, 0.8333, 0.406], ["Ga", 1.0, 0.3333, 0.406], ["N", 0.0, 0.5, 0.3931], ["N", 0.1667, 0.8333, 0.3931], ["N", 0.0, 0.0, 0.3931], ["N", 0.1667, 0.3333, 0.3931], ["N", 0.3333, 0.6667, 0.3931], ["N", 0.3333, 0.1667, 0.3931], ["N", 0.5, 0.5, 0.3931], ["N", 0.6667, 0.8333, 0.3931], ["N", 0.5, 0.0, 0.3931], ["N", 0.6667, 0.3333, 0.3931], ["N", 0.8333, 0.6667, 0.3931], ["N", 0.8333, 0.1667, 0.3931], ["Ga", 0.0, 0.5, 0.3539], ["Ga", 0.1667, 0.8333, 0.3539], ["Ga", 0.0, 0.0, 0.3539], ["Ga", 0.1667, 0.3333, 0.3539], ["Ga", 0.3333, 0.6667, 0.3539], ["Ga", 0.3333, 0.1667, 0.3539], ["Ga", 0.5, 0.5, 0.3539], ["Ga", 0.6667, 0.8333, 0.3539], ["Ga", 0.5, 0.0, 0.3539], ["Ga", 0.6667, 0.3333, 0.3539], ["Ga", 0.8333, 0.6667, 0.3539], ["Ga", 0.8333, 0.1667, 0.3539], ["N", 0.1667, 0.6667, 0.3411], ["N", 0.3333, 1.0, 0.3411], ["N", 0.1667, 0.1667, 0.3411], ["N", 0.3333, 0.5, 0.3411], ["N", 0.5, 0.8333, 0.3411], ["N", 0.5, 0.3333, 0.3411], ["N", 0.6667, 0.6667, 0.3411], ["N", 0.8333, 1.0, 0.3411], ["N", 0.6667, 0.1667, 0.3411], ["N", 0.8333, 0.5, 0.3411], ["N", 0.0, 0.8333, 0.3411], ["N", 1.0, 0.3333, 0.3411], ["H", 0.3333, 1.0, 0.3207], ["H", 0.1667, 0.1667, 0.3207], ["H", 0.3333, 0.5, 0.3207], ["H", 0.5, 0.8333, 0.3207], ["H", 0.6667, 0.6667, 0.3207], ["H", 0.6667, 0.1667, 0.3207], ["H", 0.8333, 0.5, 0.3207], ["H", 0.0, 0.8333, 0.3207], ["H", 1.0, 0.3333, 0.3207], ["Ga", 0.9902, 0.5162, 0.0011], ["Ga", 0.1651, 0.8424, 0.9957], ["Ga", 0.9885, 0.993, 0.9967], ["Ga", 0.1731, 0.3395, 0.9972], ["Ga", 0.3257, 0.6656, 0.9995], ["Ga", 0.3258, 0.1555, 0.0062], ["Ga", 0.5067, 0.4964, 0.0002], ["Ga", 0.658, 0.8196, 0.998], ["Ga", 0.5069, 0.9997, 0.9982], ["Ga", 0.665, 0.3301, 0.0091], ["Ga", 0.8412, 0.6533, 0.9988], ["Ga", 0.8405, 0.1816, 0.9988], ["N", 0.165, 0.6755, 0.0127], ["N", 0.3391, 0.9971, 0.0132], ["N", 0.1607, 0.1641, 0.0111], ["N", 0.3395, 0.5019, 0.0119], ["N", 0.4975, 0.8294, 0.0122], ["N", 0.4937, 0.3248, 0.0144], ["N", 0.6742, 0.6629, 0.012], ["N", 0.8259, 0.0013, 0.0105], ["N", 0.6688, 0.1652, 0.0136], ["N", 0.8239, 0.4934, 0.0181], ["N", 0.9962, 0.8337, 0.012], ["N", 0.0085, 0.3478, 0.0114], ["Ga", 0.1672, 0.669, 0.0514], ["Ga", 0.3338, 0.9966, 0.0522], ["Ga", 0.163, 0.1662, 0.0517], ["Ga", 0.3338, 0.5007, 0.0512], ["Ga", 0.4997, 0.8322, 0.0512], ["Ga", 0.4985, 0.3336, 0.0539], ["Ga", 0.6693, 0.6673, 0.0512], ["Ga", 0.8317, 0.9994, 0.0504], ["Ga", 0.6669, 0.1636, 0.0528], ["Ga", 0.8345, 0.5017, 0.0553], ["Ga", 0.9999, 0.8336, 0.0508], ["Ga", 0.0016, 0.3361, 0.051], ["N", 0.0, 0.5, 0.0648], ["N", 0.1667, 0.8333, 0.0648], ["N", 0.0, 0.0, 0.0648], ["N", 0.1667, 0.3333, 0.0648], ["N", 0.3333, 0.6667, 0.0648], ["N", 0.3333, 0.1667, 0.0648], ["N", 0.5, 0.5, 0.0648], ["N", 0.6667, 0.8333, 0.0648], ["N", 0.5, 0.0, 0.0648], ["N", 0.6667, 0.3333, 0.0648], ["N", 0.8333, 0.6667, 0.0648], ["N", 0.8333, 0.1667, 0.0648], ["Ga", 0.0, 0.5, 0.1041], ["Ga", 0.1667, 0.8333, 0.1041], ["Ga", 0.0, 0.0, 0.1041], ["Ga", 0.1667, 0.3333, 0.1041], ["Ga", 0.3333, 0.6667, 0.1041], ["Ga", 0.3333, 0.1667, 0.1041], ["Ga", 0.5, 0.5, 0.1041], ["Ga", 0.6667, 0.8333, 0.1041], ["Ga", 0.5, 0.0, 0.1041], ["Ga", 0.6667, 0.3333, 0.1041], ["Ga", 0.8333, 0.6667, 0.1041], ["Ga", 0.8333, 0.1667, 0.1041], ["N", 0.1667, 0.6667, 0.1169], ["N", 0.3333, 1.0, 0.1169], ["N", 0.1667, 0.1667, 0.1169], ["N", 0.3333, 0.5, 0.1169], ["N", 0.5, 0.8333, 0.1169], ["N", 0.5, 0.3333, 0.1169], ["N", 0.6667, 0.6667, 0.1169], ["N", 0.8333, 1.0, 0.1169], ["N", 0.6667, 0.1667, 0.1169], ["N", 0.8333, 0.5, 0.1169], ["N", 0.0, 0.8333, 0.1169], ["N", 1.0, 0.3333, 0.1169], ["Ga", 0.1667, 0.6667, 0.1561], ["Ga", 0.3333, 1.0, 0.1561], ["Ga", 0.1667, 0.1667, 0.1561], ["Ga", 0.3333, 0.5, 0.1561], ["Ga", 0.5, 0.8333, 0.1561], ["Ga", 0.5, 0.3333, 0.1561], ["Ga", 0.6667, 0.6667, 0.1561], ["Ga", 0.8333, 1.0, 0.1561], ["Ga", 0.6667, 0.1667, 0.1561], ["Ga", 0.8333, 0.5, 0.1561], ["Ga", 0.0, 0.8333, 0.1561], ["Ga", 1.0, 0.3333, 0.1561], ["N", 0.0, 0.5, 0.1689], ["N", 0.1667, 0.8333, 0.1689], ["N", 0.0, 0.0, 0.1689], ["N", 0.1667, 0.3333, 0.1689], ["N", 0.3333, 0.6667, 0.1689], ["N", 0.3333, 0.1667, 0.1689], ["N", 0.5, 0.5, 0.1689], ["N", 0.6667, 0.8333, 0.1689], ["N", 0.5, 0.0, 0.1689], ["N", 0.6667, 0.3333, 0.1689], ["N", 0.8333, 0.6667, 0.1689], ["N", 0.8333, 0.1667, 0.1689], ["Ga", 0.0, 0.5, 0.2081], ["Ga", 0.1667, 0.8333, 0.2081], ["Ga", 0.0, 0.0, 0.2081], ["Ga", 0.1667, 0.3333, 0.2081], ["Ga", 0.3333, 0.6667, 0.2081], ["Ga", 0.3333, 0.1667, 0.2081], ["Ga", 0.5, 0.5, 0.2081], ["Ga", 0.6667, 0.8333, 0.2081], ["Ga", 0.5, 0.0, 0.2081], ["Ga", 0.6667, 0.3333, 0.2081], ["Ga", 0.8333, 0.6667, 0.2081], ["Ga", 0.8333, 0.1667, 0.2081], ["N", 0.1667, 0.6667, 0.2209], ["N", 0.3333, 1.0, 0.2209], ["N", 0.1667, 0.1667, 0.2209], ["N", 0.3333, 0.5, 0.2209], ["N", 0.5, 0.8333, 0.2209], ["N", 0.5, 0.3333, 0.2209], ["N", 0.6667, 0.6667, 0.2209], ["N", 0.8333, 1.0, 0.2209], ["N", 0.6667, 0.1667, 0.2209], ["N", 0.8333, 0.5, 0.2209], ["N", 0.0, 0.8333, 0.2209], ["N", 1.0, 0.3333, 0.2209], ["H", 0.3333, 1.0, 0.2414], ["H", 0.1667, 0.1667, 0.2414], ["H", 0.3333, 0.5, 0.2414], ["H", 0.5, 0.8333, 0.2414], ["H", 0.6667, 0.6667, 0.2414], ["H", 0.6667, 0.1667, 0.2414], ["H", 0.8333, 0.5, 0.2414], ["H", 0.0, 0.8333, 0.2414], ["H", 1.0, 0.3333, 0.2414], ["O", 0.2049, 0.8335, 0.5998], ["O", 0.3997, 0.3634, 0.9159], ["Ba", 0.9241, 0.663, 0.8323], ["La", 0.8576, 0.3864, 0.6244], ["O", 0.1811, 0.3698, 0.8336], ["Ba", 0.6898, 0.5759, 0.7514], ["O", 0.5394, 0.0192, 0.962], ["O", 0.0731, 0.0358, 0.8377], ["O", 0.8985, 0.0652, 0.7143], ["O", 0.628, 0.7825, 0.9615], ["O", 0.8504, 0.8627, 0.6472], ["La", 0.4696, 0.1263, 0.6255], ["O", 0.1927, 0.3459, 0.9604], ["O", 0.8925, 0.7055, 0.716], ["La", 0.0692, 0.9078, 0.6225], ["O", 0.0162, 0.1863, 0.7782], ["O", 0.3103, 0.1649, 0.5993], ["O", 0.9797, 0.5178, 0.6616], ["O", 0.8645, 0.2193, 0.5965], ["N", 0.1007, 0.6614, 0.9188], ["La", 0.6649, 0.1171, 0.6846], ["Ba", 0.5336, 0.5788, 0.8111], ["O", 0.5283, 0.4592, 0.9654], ["Ba", 0.1112, 0.7276, 0.7517], ["La", 0.531, 0.4382, 0.8738], ["O", 0.5906, 0.6544, 0.8574], ["O", 0.2715, 0.0657, 0.72], ["O", 0.2583, 0.4126, 0.6538], ["Ba", 0.5887, 0.8807, 0.8686], ["O", 0.8616, 0.1955, 0.6544], ["La", 0.0467, 0.4488, 0.9438], ["O", 0.9769, 0.4752, 0.8516], ["O", 0.3051, 0.7232, 0.7241], ["O", 0.7576, 0.2676, 0.7861], ["O", 0.4609, 0.4897, 0.5994], ["La", 0.049, 0.347, 0.6827], ["La", 0.8419, 0.2165, 0.7486], ["O", 0.6552, 0.293, 0.6573], ["O", 0.3572, 0.9328, 0.7711], ["La", 0.5682, 0.2266, 0.8178], ["La", 0.5484, 0.294, 0.9373], ["O", 0.2474, 0.0425, 0.6524], ["Ba", 0.7836, 0.2921, 0.8783], ["Ba", 0.8284, 0.9576, 0.8056], ["O", 0.0515, 0.3682, 0.902], ["N", 0.1835, 0.9144, 0.9607], ["La", 0.7899, 0.4856, 0.6901], ["La", 0.9717, 0.744, 0.9367], ["La", 0.3407, 0.8614, 0.9351], ["La", 0.7623, 0.0088, 0.9426], ["La", 0.9888, 0.3744, 0.8128], ["La", 0.1908, 0.1332, 0.9377], ["La", 0.2352, 0.3269, 0.6137], ["La", 0.1113, 0.1402, 0.7358], ["Ba", 0.3255, 0.8069, 0.8148], ["O", 0.3825, 0.0849, 0.9143], ["La", 0.4619, 0.1555, 0.7486], ["N", 0.9248, 0.5827, 0.9704], ["Ba", 0.3809, 0.2733, 0.6827], ["N", 0.1698, 0.4922, 0.5866], ["O", 0.6144, 0.0666, 0.7331], ["O", 0.0026, 0.046, 0.5996], ["O", 0.8873, 0.3576, 0.7129], ["O", 0.8521, 0.2256, 0.9628], ["O", 0.7868, 0.0488, 0.8984], ["O", 0.6152, 0.7336, 0.7269], ["O", 0.0925, 0.0405, 0.8998], ["O", 0.5419, 0.7986, 0.7952], ["Ba", 0.2488, 0.8654, 0.6865], ["O", 0.7818, 0.7033, 0.7944], ["O", 0.4388, 0.285, 0.7852], ["O", 0.8548, 0.15, 0.8405], ["O", 0.2923, 0.6475, 0.9631], ["O", 0.1816, 0.7937, 0.8574], ["O", 0.8651, 0.6712, 0.602], ["O", 0.4777, 0.0351, 0.8461], ["O", 0.3811, 0.2436, 0.8457], ["La", 0.269, 0.0228, 0.8695], ["O", 0.077, 0.6059, 0.7953], ["La", 0.17, 0.5983, 0.8796], ["La", 0.671, 0.6286, 0.6258], ["N", 0.4865, 0.9458, 0.6609], ["O", 0.9636, 0.9984, 0.9601], ["O", 0.6416, 0.7992, 0.6009], ["La", 0.4274, 0.5684, 0.9394], ["Ba", 0.38, 0.7577, 0.6199], ["Ba", 0.4011, 0.5918, 0.696], ["O", 0.4085, 0.7208, 0.906], ["O", 0.6543, 0.333, 0.6007], ["O", 0.6823, 0.4182, 0.843], ["N", 0.2103, 0.3312, 0.7126], ["La", 0.22, 0.2179, 0.8115], ["O", 0.6846, 0.4196, 0.9061], ["La", 0.4997, 0.8399, 0.7507], ["O", 0.648, 0.5949, 0.6725], ["La", 0.7927, 0.0175, 0.6214], ["La", 0.0119, 0.1656, 0.8721], ["La", 0.8005, 0.8279, 0.6948], ["O", 0.5338, 0.9997, 0.5988], ["O", 0.5925, 0.3398, 0.7181]]}, "definitions": "The barrier for holes is the channel's valence edge less the insulator's, and that for electrons is the insulator's conduction edge less the channel's. By our own rule, the glass's valence edge passes over one filled level for every 20 anions, which in oxides usually puts it 0.2 to 0.7 eV under the highest, and with nitrogen can put it further. Its conduction edge passes over up to as many empty levels that are spread over fewer than ten atoms.", "run_times": ["r²SCAN and HSE06 on the channel's crystal (4 atoms): 11 s on 16 vCPUs (Intel Xeon).", "melt, quench and vibrations of the glass with PET-MAD, 6 runs (91 atoms): 1,677 to 2,306 s each on 4 vCPUs (AMD EPYC).", "r²SCAN relaxation of the glass in the DFT code, 6 runs (91 atoms): 162 to 432 s each on 16 vCPUs (AMD EPYC).", "levels of the glass in the DFT code, once with HSE06 and twice with dielectric-dependent PBE0, 6 runs (91 atoms): 323 to 631 s each on 16 vCPUs (AMD EPYC, Intel Xeon).", "melt and quench of the insulator on the channel with PET-MAD, 10 runs (268 atoms): 1,029 to 1,307 s each on 16 vCPUs (AMD EPYC, Intel Xeon).", "r²SCAN relaxation of the stack in the DFT code, 10 runs (358 atoms): 549 to 4,227 s each on 16 vCPUs (AMD EPYC, Intel Xeon)."]}